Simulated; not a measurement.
{"formula": "AgAu7Ga2Sb2", "space_group": "I4/mmm", "property": "orbital make-up of the electronic states", "method": {"name": "r²SCAN, with Löwdin's projections of the states", "program": "our DFT code", "known_error": "In our tests on 61 crystals, our DFT code and VASP agreed within 0.05 eV on a centre and 1 point on a share nine times in ten, but another choice of orbitals often changes a share by 10 to 60% of itself, and typically moves a centre by 0.1 eV, or by 0.3 for an early metal's d and 0.7 for a metal's p."}, "notes": ["Our DFT code projects the states on free atoms' orbitals, made orthogonal by Löwdin's method, and our own script averages over energy, so counts and shares are approximate.", "A shell's centre is the mean energy of the middle 80% of its filled states, over all its element's atoms, and its marks are the means around their 10% and 90% points. Its count includes its share of the bonds, so a formally empty shell has one too.", "Energies are from the Fermi level, and states are counted down to −12 eV, or −17 for Ga 4s, Ga 4p, Sb 5s and Sb 5p. A shell may have gaps between its marks, so its centre is a mean and needn't be a level. Weight in a distant band can pull a mark far out, and the centre too.", "Densities of states are of both spins, and are converged to about 5%, except beside narrow peaks and in dips. Those at the Fermi level are averaged over about 0.1 eV, so beside a steep edge they take in its tail.", "The rest of the states lies in shells that aren't named, such as most elements' outer s, or in no orbital, as between the atoms. Most metals' empty p shells aren't projected on, so their neighbours' counts and shares take in part of that weight.", "These states are calculated without spin–orbit coupling, which would split Au 5d and Sb 5p."], "values": {"filled_shells": {"Ag 4d": {"electrons_per_atom": 9.9, "centre_eV": -4.52, "lower_mark_eV": -6.3, "upper_mark_eV": -3.0}, "Au 5d": {"electrons_per_atom": 9.6, "centre_eV": -4.81, "lower_mark_eV": -6.4, "upper_mark_eV": -3.0}, "Ga 4s": {"electrons_per_atom": 1.5, "centre_eV": -6.11, "lower_mark_eV": -8.9, "upper_mark_eV": -1.4}, "Ga 4p": {"electrons_per_atom": 2.0, "centre_eV": -3.45, "lower_mark_eV": -7.3, "upper_mark_eV": -0.4}, "Sb 5s": {"electrons_per_atom": 1.9, "centre_eV": -9.2, "lower_mark_eV": -11.3, "upper_mark_eV": -2.9}, "Sb 5p": {"electrons_per_atom": 3.3, "centre_eV": -3.37, "lower_mark_eV": -6.6, "upper_mark_eV": -0.6}}, "states_at_the_fermi_level_per_eV_per_atom": 0.4, "mean_states_per_eV_per_atom_in_ranges_from_the_fermi_level": {"−1.5 to 0 eV": 0.34, "−0.3 to 0 eV": 0.36, "0 to 0.3 eV": 0.38, "0 to 1.5 eV": 0.36}, "shares_at_the_fermi_level_percent": {"Sb 5p": 28, "Ga 4p": 23, "Au 5d": 16, "Ga 4s": 3, "Sb 5s": 2, "Ag 4d": 1, "the rest": 28}, "states_at_the_fermi_level_per_eV_per_atom_of_its_element": {"Ag 4d": 0.041, "Au 5d": 0.11, "Ga 4s": 0.061, "Ga 4p": 0.55, "Sb 5s": 0.045, "Sb 5p": 0.68}}, "structure": {"cell": {"a": 4.002, "c": 31.783}, "sites": [["Ag", "2a", 0, 0, 0], ["Au", "2b", 0, 0, 0.5], ["Au", "4e", 0, 0, 0.299], ["Au", "8g", 0, 0.5, 0.0699], ["Ga", "4e", 0, 0, 0.3768], ["Sb", "4e", 0, 0, 0.2123]], "relaxed_in": "r²SCAN", "starting_structure": "a calculated one from the Alexandria database"}, "ground_state": {"method": "r²SCAN", "program": "our DFT code", "energy_above_hull_meV_per_atom": 68, "magnetic_order": "none"}, "notes_on_the_results": {"notes": ["Within 1.5 eV of the Fermi level the density of states, per eV and atom and averaged over about 0.1 eV, is highest (0.40) at +0.05 eV. Within 1.5 eV of the Fermi level it is lowest (0.30) at −0.70 eV."]}, "run_times": {"this_property": ["Our DFT code, r²SCAN single point with density of states (12 atoms, 9×9×9 k-mesh, 17×17×17 k-mesh for the density of states): 91 s on 16 vCPUs (Intel Xeon)."]}}